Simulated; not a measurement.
{"formula": "ZnBe3Se4", "space_group": "P-43m", "property": "effective masses", "method": {"name": "r²SCAN without spin–orbit coupling or phonons, as the bare bands' conductivity masses, averaged over each edge's carriers at 300 K", "program": "The DFT code and BoltzTraP2 26.3.1", "known_error": "In our tests against HSE06 with spin–orbit coupling, r²SCAN's mean masses were 8% off for the electrons of 12 semiconductors and 13% off for the holes of nine, which were mostly too light."}, "notes": ["The distance to the next band is the least at one k-point, among the states within 0.1 eV of the edge.", "Spin–orbit coupling splits a degenerate valence top, and in our tests on nine cubic crystals made the holes' density-of-states mass 1.8 times lighter.", "The remaining notes are on the crystal's structure and ground state.", "The gap in r²SCAN is typically 20 to 30% too narrow, by our tests."], "structure": {"cell": {"a": 5.294}, "sites": [["Zn", "1a", 0, 0, 0], ["Be", "3c", 0, 0.5, 0.5], ["Se", "4e", 0.2618, 0.2618, 0.2618]], "relaxed_in": "r²SCAN", "starting_structure": "a calculated one, made by putting other elements into a structure from the Materials Project or the Crystallography Open Database and relaxing it with the learned potential PET-OMat"}, "values": {"electron_mass_mₑ": 0.42, "electron_density_of_states_mass_mₑ": 1.0, "effective_density_of_conduction_states_at_300_K_per_cm3": 2.5e+19, "conduction_bottom_at": "Γ", "distance_to_the_next_conduction_band_eV": 0.0, "hole_mass_mₑ": 0.66, "hole_density_of_states_mass_mₑ": 2.2, "effective_density_of_valence_states_at_300_K_per_cm3": 8.2e+19, "valence_top_at": "Γ", "distance_to_the_next_valence_band_eV": 0.0}, "ground_state": {"method": "r²SCAN", "program": "dft", "energy_above_hull_meV_per_atom": 25, "magnetic_order": "none"}, "notes_on_the_results": {"notes": ["Three bands meet at the conduction bottom.", "Three bands meet at the valence top."]}, "run_times": {"this_property": ["r²SCAN single point with band energies, 3 runs (8 atoms, 54 k-points): from 15 s (bands at 28 k-points) to 26 s (bands at 111 k-points) on 4 vCPUs, summing to 61 s.", "r²SCAN single point with band energies, 3 runs (8 atoms, 54 k-points): from 9 s (bands at 226 k-points) to 10 s (bands at 320 k-points) on 16 vCPUs (AMD EPYC), summing to 28 s.", "BoltzTraP2, band interpolation and Boltzmann transport (8 atoms, 7 bands, 522 irreducible k-points): 18 s on 4 vCPUs (AMD EPYC).", "Together these used 13 vCPU-minutes."]}}